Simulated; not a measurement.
{"formula": "BaRh2Si9", "space_group": "C2/c", "property": "refractive index and optical absorption", "method": {"name": "r²SCAN by independent particles, moved to HSE06's gap, without excitons, local fields, phonons or spin–orbit coupling", "program": "dft", "known_error": "In our tests on 54 crystals with direct gaps over 1.2 eV, it missed the refractive index measured below the gap by 3% on average, while Abbe numbers were about a quarter too high, and absorption near the edge was often only half the measured."}, "notes": ["The onsets share the error of HSE06's gap. In our tests on 13 compounds of Ru, Rh or Os without moments, to which it gave under 2.3 eV, HSE06's gap was always wider than the measured one, by 0.35 eV on average.", "Coordinates of k are in the reciprocal axes of the conventional cell.", "The remaining notes are on the crystal's structure and ground state.", "In an intermetallic compound, boride, carbide or silicide of a transition metal, the gap in r²SCAN can be too wide as well as too narrow."], "structure": {"cell": {"a": 6.235, "b": 21.366, "c": 6.249, "beta": 90.36}, "sites": [["Ba", "4e", 0, 0.1869, 0.25], ["Rh", "4e", 0, 0.569, 0.25], ["Rh", "4e", 0, 0.9318, 0.25], ["Si", "4e", 0, 0.7504, 0.25], ["Si", "8f", 0.0006, 0.3402, 0.5248], ["Si", "8f", 0.1264, 0.0435, 0.1113], ["Si", "8f", 0.128, 0.4555, 0.3889], ["Si", "8f", 0.2267, 0.159, 0.7528]], "relaxed_in": "r²SCAN", "starting_structure": "a calculated one from the Materials Project"}, "values": {"refractive_index_at_long_wavelengths": 5.06, "electronic_permittivity": 25.6, "refractive_index_at_589_nm": 5.54, "refractive_index_at_589_nm_by_polarisation": {"along b": 6.19, "at 13° from c": 5.09, "at 14° from a": 5.4}, "birefringence_at_long_wavelengths": 0.767, "birefringence_at_589_nm": 1.093, "abbe_number": null, "onset_of_direct_absorption_at_1_per_μm_eV": 0.7, "onset_above_band_gap_eV": 0.36, "onset_of_direct_absorption_at_10_per_μm_eV": 1.26, "direct_absorption_at_589_nm_per_μm": 61, "efficiency_of_an_ideal_solar_cell_0.5_μm_thick_by_direct_absorption_percent": 5.8}, "ground_state": {"method": "r²SCAN", "program": "dft", "energy_above_hull_meV_per_atom": 11, "magnetic_order": "none"}, "notes_on_the_results": {"notes": ["Every transition is moved up by 0.24 eV, which makes the least direct gap 0.54 eV, as in HSE06. The band gap in HSE06 is 0.34 eV, and without phonons nothing is absorbed between the two.", "The transition across r²SCAN's least direct gap, at a point near k = (0.04, 1, 0.14), is weak: its Kane energy 2|p|²/m is 0.01 eV, as a mean over polarisations. The first transition at that point whose mean Kane energy is 1 eV or more lies 0.92 eV higher.", "The polarisations' onsets lie close together: their spread, from where one reaches 1 per μm to where all do, is 0.06 eV.", "Up to 8 eV, the mean ε₂, smoothed, has a peak of 30 at 2.2 eV.", "Light of 589 nm lies above the direct gap, so the index there is the real part of a complex one, which we haven't tested and which can change fast with the wavelength. The mean index doesn't rise from 656 nm to 486, where it is 5.82 and 4.76, so it has no Abbe number.", "Sunlight (AM1.5G) offers 68.1 mA/cm² above the band gap of 0.34 eV, of which a film 500 nm thick on a mirror, with no reflection at its front, absorbs 59.7 by direct transitions. With only the radiative loss of a perfect absorber with that gap, a film's efficiency would be 5.8%."]}, "run_times": {"this_property": ["HSE06 single point with band energies, 3 runs (24 atoms, 36 k-points): from 28 s (bands at 5 k-points) to 38 s (bands at 10 k-points) on 32 vCPUs (AMD EPYC), summing to 1.7 min.", "r²SCAN single point with independent-particle optics, 2 runs (24 atoms, 108 k-points): 19 s (1 k-point for the optics, 59 empty bands) and 14 min (114 empty bands) on 16 vCPUs (AMD EPYC).", "Together these used 4.8 vCPU-hours."]}}